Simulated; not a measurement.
{"formula": "Ba4InO2", "space_group": "Ima2", "property": "relaxed structure and formation energy", "method": {"name": "r²SCAN+rVV10", "program": "dft", "known_error": "On compounds with a large volume per atom in our tests, it missed measured formation enthalpies by 0.06 eV per atom and volumes by 1.7% on average. Its competing phases and elements may have used any of our builds. Put on one zero, their energies agreed within 0.13 meV per atom in nine of ten, but about one magnetic run in fifty ended in another state."}, "notes": ["The hull is built from a list of measured and predicted phases of these elements, in the same method. Most of those were relaxed by a learned potential and then loosely by DFT, which in a few left the potential's cell as it was.", "The states at the Fermi level are averaged over about 0.1 eV.", "A label such as Ba1 counts that element's sites, in the structure's order.", "The formation energy is relative to bcc Ba, fcc In and O₂ molecules.", "Our list of phases has no other structure of this formula, so none was compared.", "r²SCAN+rVV10 can give a metal moments that are too large, or that the real one lacks, and can choose the wrong order."], "caution": "Some of these results are doubtful; see the notes after them.", "structure": {"cell": {"a": 7.434, "b": 19.073, "c": 6.18}, "sites": [["Ba", "4a", 0, 0, 0], ["Ba", "4b", 0.25, 0.108, 0.4711], ["Ba", "8c", 0.0125, 0.1967, 0.9692], ["In", "4b", 0.25, 0.6051, 0.9813], ["O", "4b", 0.25, 0.0971, 0.0427], ["O", "4b", 0.25, 0.2289, 0.6819]], "relaxed_in": "r²SCAN+rVV10", "before_relaxation": {"source": "a calculated one from the Alexandria database", "space_group": "Cc", "cell": {"a": 9.974, "b": 18.636, "c": 6.95, "beta": 130.18}, "sites": [["Ba", "4a", 0, 0.0384, 0], ["Ba", "4a", 0.0321, 0.2373, 0.1775], ["Ba", "4a", 0.04, 0.4475, 0.1365], ["Ba", "4a", 0.2558, 0.3397, 0.9177], ["In", "4a", 0.2654, 0.1358, 0.7975], ["O", "4a", 0.2632, 0.337, 0.2956], ["O", "4a", 0.2691, 0.4784, 0.0235]]}}, "values": {"formation_energy_eV_per_atom": -1.775, "energy_above_hull_meV_per_atom": 61, "cohesive_energy_eV_per_atom": 4.24, "band_gap_eV": 0.0, "states_at_fermi_level_per_eV_per_atom": 0.25, "unenhanced_sommerfeld_coefficient_mJ_per_K2_per_mol_of_atoms": 0.59, "density_g_per_cm3": 5.28, "volume_Å3_per_atom": 31.29, "magnetic_order": "antiferromagnetic", "kind_of_order_is_decided_in_this_method": true, "net_moment_μB_per_formula_unit": 0.0, "dimensions_of_bonding": 3, "is_polar": true, "nearest_neighbours_Å": {"Ba–O": 2.58, "Ba–In": 3.72}, "neighbours": {"Ba1": "2 O at 2.64 Å (169° apart), 6 Ba (2 at 3.72, 2 at 3.76 and 2 at 4.02 Å) and 4 In (2 at 4.04 and 2 at 4.21 Å)", "Ba2": "4 O (2 at 2.65 to 2.66 and 2 at 3.54 to 3.59 Å, the nearest two 124° apart), 3 In (2 at 3.72 and 1 at 4.07 Å) and 8 Ba at 3.93 to 4.12 Å", "Ba3": "3 O (1 at 2.58, 1 at 2.62 and 1 at 2.63 Å), 8 Ba at 3.53 to 4.12 Å and 3 In (1 at 3.99, 1 at 4.11 and 1 at 4.25 Å)", "In": "13 Ba at 3.72 to 4.25 Å", "O1": "6 Ba (5 at 2.63 to 2.66 and 1 at 3.54 Å) [OBa₅ square pyramid]", "O2": "5 Ba (2 at 2.58, 2 at 2.62 and 1 at 2.65 Å) [OBa₅ square pyramid]"}, "lowest_mixture_of_other_formulas": [{"formula": "Ba3InO", "space_group": "Pm-3m", "share_of_atoms": 0.714, "formation_energy_eV_per_atom": -1.438, "structure_is_from": "OQMD"}, {"formula": "BaO", "space_group": "Fm-3m", "share_of_atoms": 0.286, "formation_energy_eV_per_atom": -2.831, "structure_is_from": "the Materials Project"}], "energy_above_that_mixture_meV_per_atom": 61}, "notes_on_the_results": {"notes": ["DFT reaches this structure both by itself and after a learned potential has taken the relaxation's first steps. No distortion of lower symmetry was looked for, except any that an order of spins or orbitals brings, so the crystal may be unstable against one.", "The crystal's relaxation began in space group Cc with 14 atoms in the primitive cell, and ended within 0.03 Å of the higher symmetry of space group Ima2.", "Through its 2 O, Ba1 shares corners with 10 Ba (Ba–O–Ba 87 to 164°). Through its 4 O, Ba2 shares edges with 6 Ba, and corners with 8 Ba (Ba–O–Ba 87 to 180°). Through its 3 O, Ba3 shares a face with 1 Ba, edges with 3 Ba, and corners with 6 Ba (Ba–O–Ba 91 to 164°). That count leaves out In.", "In its magnetic order, a distortion strains the crystal by up to 0.2%, which is averaged out in the structure that is given.", "It has no gap, as the valence and conduction bands overlap, by at least 0.25 eV."]}, "run_times": {"relaxation_and_ground_state": ["The learned potential PET-MAD, first guess at the structure, which DFT may not use (14 atoms): 15 s on 4 vCPUs (Intel Xeon).", "r²SCAN+rVV10 single point, 2 runs (14 atoms, 24 k-points, spin-polarised): 45 to 91 s each on 4 vCPUs.", "r²SCAN+rVV10 single point, 48 runs: from 7 s (14 atoms, 72 k-points, light settings) to 2.4 min (28 atoms, 36 k-points, spin-polarised, light settings) on 16 vCPUs, summing to 38 min.", "r²SCAN+rVV10 relaxation, 18 runs: from 37 s (14 atoms, 32 k-points, spin-polarised, 6 steps) to 14 min (28 atoms, 60 k-points, spin-polarised, 13 steps) on 16 vCPUs, summing to 64 min.", "r²SCAN+rVV10 single point (14 atoms, 72 k-points, spin-polarised, light settings): 98 s on 16 vCPUs (AMD EPYC).", "r²SCAN+rVV10 single point with band energies, 3 runs (28 atoms, 120 k-points, spin-polarised): from 3.5 min (bands at 30 k-points) to 7.0 min (bands at 164 k-points) on 16 vCPUs (AMD EPYC), summing to 14 min.", "Together these used 31 vCPU-hours."]}}